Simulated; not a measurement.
{"series": "Ions by the loss of Cl from MCl(NEt2), in the gas", "what_changes": "the central atom, M", "about": "These values are gathered from the members' own records, and the series may have further members that aren't given here. A pair of members is compared in the methods that have both. The methods disagree on it if two put it in opposite orders, each by more than any stated margin, and it's otherwise too close to tell if one is within that margin. Signs are counted likewise. A percentage is null where the mean size is within the margin. Agreement between methods doesn't show that they're right.", "quantities": [{"quantity": "the threshold at 0 K of dissociative attachment, with the electron on what is lost, in eV", "methods_and_checks": ["A threshold is the least energy that an electron has to bring for the parts at rest, with no barrier or resonance calculated, and a negative one means that the step gives out energy. Single points in PySCF, in a triple-zeta basis with diffuse functions (quadruple zeta for CCSD(T)), on ωB97X-D3(BJ) structures, with a shared spin–orbit shift and, unless the value is vertical, zero-point energy. A member may never have been made. Each ion has the lowest form that any start reached. Other isomers weren't searched for, and may lie lower. Thresholds of attachment aren't checked against measurements."], "members": [{"member": "e⁻ + MgCl(NEt2) → Mg(NEt2) + Cl⁻", "ωB97M-V": 1.43, "PBE0-D3(BJ)": 1.27, "r²SCAN-D4": 1.28, "B2GP-PLYP-D3(BJ)": 1.36, "CCSD(T)": 1.41}, {"member": "e⁻ + ZnCl(NEt2) → Zn(NEt2) + Cl⁻", "ωB97M-V": 1.11, "PBE0-D3(BJ)": 1.09, "r²SCAN-D4": 1.05, "B2GP-PLYP-D3(BJ)": 1.1}, {"member": "e⁻ + BCl(NEt2) → B(NEt2) + Cl⁻", "ωB97M-V": 0.06, "PBE0-D3(BJ)": 0.51, "r²SCAN-D4": 0.57, "B2GP-PLYP-D3(BJ)": 0.28, "CCSD(T)": 0.13}, {"member": "e⁻ + AlCl(NEt2) → Al(NEt2) + Cl⁻", "ωB97M-V": -0.38, "PBE0-D3(BJ)": -0.09, "r²SCAN-D4": 0.08, "B2GP-PLYP-D3(BJ)": -0.15, "CCSD(T)": -0.21}, {"member": "e⁻ + GaCl(NEt2) → Ga(NEt2) + Cl⁻", "ωB97M-V": -1.15, "PBE0-D3(BJ)": -0.97, "r²SCAN-D4": -0.9, "B2GP-PLYP-D3(BJ)": -1.04, "CCSD(T)": -1.08}, {"member": "e⁻ + InCl(NEt2) → In(NEt2) + Cl⁻", "ωB97M-V": -1.11, "PBE0-D3(BJ)": -0.99, "r²SCAN-D4": -0.93, "B2GP-PLYP-D3(BJ)": -1.15, "CCSD(T)": -1.21}, {"member": "e⁻ + SeCl(NEt2) → Se(NEt2) + Cl⁻", "ωB97M-V": -1.04, "PBE0-D3(BJ)": -0.95, "r²SCAN-D4": -1.01, "B2GP-PLYP-D3(BJ)": -1.05, "CCSD(T)": -1.0}, {"member": "e⁻ + TeCl(NEt2) → Te(NEt2) + Cl⁻", "ωB97M-V": -0.85, "PBE0-D3(BJ)": -0.77, "r²SCAN-D4": -0.85, "B2GP-PLYP-D3(BJ)": -0.85, "CCSD(T)": -0.81}], "agreement": {"margin": 0.05, "all methods": {"on_each_member's_sign": {"agree": 7, "disagree": 1}, "on_each_pair's_order": {"agree": 24, "disagree": 2, "too_close_to_tell": 2}}, "PBE0-D3(BJ) against ωB97M-V": {"on_each_member's_sign": {"agree": 8, "disagree": 0}, "on_each_pair's_order": {"agree": 25, "disagree": 0, "too_close_to_tell": 3}, "mean_difference": 0.129, "mean_absolute_difference_as_percent_of_the_mean_size": 19.5, "mean_absolute_difference_in_changes_between_members_as_percent_of_their_mean_size": 18.7}, "r²SCAN-D4 against ωB97M-V": {"on_each_member's_sign": {"agree": 7, "disagree": 1}, "on_each_pair's_order": {"agree": 24, "disagree": 2, "too_close_to_tell": 2}, "mean_difference": 0.152, "mean_absolute_difference_as_percent_of_the_mean_size": 23.0, "mean_absolute_difference_in_changes_between_members_as_percent_of_their_mean_size": 24.7}, "B2GP-PLYP-D3(BJ) against ωB97M-V": {"on_each_member's_sign": {"agree": 8, "disagree": 0}, "on_each_pair's_order": {"agree": 26, "disagree": 0, "too_close_to_tell": 2}, "mean_difference": 0.0538, "mean_absolute_difference_as_percent_of_the_mean_size": 9.7, "mean_absolute_difference_in_changes_between_members_as_percent_of_their_mean_size": 11.4}, "CCSD(T) against ωB97M-V": {"on_each_member's_sign": {"agree": 7, "disagree": 0}, "on_each_pair's_order": {"agree": 20, "disagree": 0, "too_close_to_tell": 1}, "mean_difference": 0.0386, "mean_absolute_difference_as_percent_of_the_mean_size": 8.5, "mean_absolute_difference_in_changes_between_members_as_percent_of_their_mean_size": 9.5}}}, {"quantity": "the threshold at 0 K of dissociative ionisation, in eV", "methods_and_checks": ["A threshold is the least energy that an electron has to bring for the parts at rest, with no barrier or resonance calculated, and a negative one means that the step gives out energy. Single points in PySCF, in a triple-zeta basis with diffuse functions (quadruple zeta for CCSD(T)), on ωB97X-D3(BJ) structures, with a shared spin–orbit shift and, unless the value is vertical, zero-point energy. A member may never have been made. Each ion has the lowest form that any start reached. Other isomers weren't searched for, and may lie lower. The check that follows covers only the members that are marked as within it. On 16 measured thresholds of dissociative ionisation (of halomethanes, three hydrides and three carbonyls), ωB97M-V is off by a mean of 0.25 eV (2.1%), which passes the limit of 3% that was set beforehand, as do its trends."], "members": [{"member": "e⁻ + MgCl(NEt2) → Mg(NEt2)⁺ (rearranged) + Cl + 2 e⁻", "note": "Mg(NEt2)⁺ has 1 new Mg–C contact at a bonding distance (2.39 Å). So this value isn't comparable with an intact ion's.", "ωB97M-V": 11.47, "PBE0-D3(BJ)": 11.42, "r²SCAN-D4": 11.47, "B2GP-PLYP-D3(BJ)": 11.44, "CCSD(T)": 11.47}, {"member": "e⁻ + ZnCl(NEt2) → Zn(NEt2)⁺ + Cl + 2 e⁻", "note": "In ωB97M-V the form found of Zn(NEt2)⁺ lies 1.62 eV above Zn and NEt2⁺ (rearranged), so it's at best metastable, and a loose complex of those would be lower.", "ωB97M-V": 11.79, "PBE0-D3(BJ)": 11.57, "r²SCAN-D4": 11.6, "B2GP-PLYP-D3(BJ)": 11.7}, {"member": "e⁻ + BCl(NEt2) → B(NEt2)⁺ + Cl + 2 e⁻", "ωB97M-V": 11.67, "PBE0-D3(BJ)": 11.66, "r²SCAN-D4": 11.67, "B2GP-PLYP-D3(BJ)": 11.66, "CCSD(T)": 11.71}, {"member": "e⁻ + AlCl(NEt2) → Al(NEt2)⁺ + Cl + 2 e⁻", "ωB97M-V": 10.87, "PBE0-D3(BJ)": 10.9, "r²SCAN-D4": 10.99, "B2GP-PLYP-D3(BJ)": 10.91, "CCSD(T)": 11.01}, {"member": "e⁻ + GaCl(NEt2) → Ga(NEt2)⁺ + Cl + 2 e⁻", "ωB97M-V": 9.63, "PBE0-D3(BJ)": 9.65, "r²SCAN-D4": 9.81, "B2GP-PLYP-D3(BJ)": 9.73, "CCSD(T)": 9.81}, {"member": "e⁻ + InCl(NEt2) → In(NEt2)⁺ + Cl + 2 e⁻", "ωB97M-V": 9.22, "PBE0-D3(BJ)": 9.15, "r²SCAN-D4": 9.3, "B2GP-PLYP-D3(BJ)": 9.12, "CCSD(T)": 9.17}, {"member": "e⁻ + SeCl(NEt2) → Se(NEt2)⁺ + Cl + 2 e⁻", "ωB97M-V": 10.06, "PBE0-D3(BJ)": 10.09, "r²SCAN-D4": 10.05, "B2GP-PLYP-D3(BJ)": 9.88, "CCSD(T)": 9.92}, {"member": "e⁻ + TeCl(NEt2) → Te(NEt2)⁺ + Cl + 2 e⁻", "note": "The triplet of Te(NEt2)⁺ lies too close to its singlet to be sure of its spin. In ωB97M-V, Te(NEt2)⁺ is a mixture of spins (⟨S²⟩ is 0.25, against 0.00 for a pure singlet), and no energy is corrected for that.", "ωB97M-V": 10.07, "PBE0-D3(BJ)": 10.01, "r²SCAN-D4": 9.94, "B2GP-PLYP-D3(BJ)": 9.9, "CCSD(T)": 9.92}], "agreement": {"margin": 0.05, "all methods": {"on_each_member's_sign": {"agree": 8, "disagree": 0}, "on_each_pair's_order": {"agree": 26, "disagree": 1, "too_close_to_tell": 1}}, "PBE0-D3(BJ) against ωB97M-V": {"on_each_member's_sign": {"agree": 8, "disagree": 0}, "on_each_pair's_order": {"agree": 26, "disagree": 1, "too_close_to_tell": 1}, "mean_difference": -0.0413, "mean_absolute_difference_as_percent_of_the_mean_size": 0.6, "mean_absolute_difference_in_changes_between_members_as_percent_of_their_mean_size": 7.6}, "r²SCAN-D4 against ωB97M-V": {"on_each_member's_sign": {"agree": 8, "disagree": 0}, "on_each_pair's_order": {"agree": 26, "disagree": 1, "too_close_to_tell": 1}, "mean_difference": 0.00625, "mean_absolute_difference_as_percent_of_the_mean_size": 0.8, "mean_absolute_difference_in_changes_between_members_as_percent_of_their_mean_size": 12.4}, "B2GP-PLYP-D3(BJ) against ωB97M-V": {"on_each_member's_sign": {"agree": 8, "disagree": 0}, "on_each_pair's_order": {"agree": 26, "disagree": 0, "too_close_to_tell": 2}, "mean_difference": -0.055, "mean_absolute_difference_as_percent_of_the_mean_size": 0.8, "mean_absolute_difference_in_changes_between_members_as_percent_of_their_mean_size": 10.1}, "CCSD(T) against ωB97M-V": {"on_each_member's_sign": {"agree": 7, "disagree": 0}, "on_each_pair's_order": {"agree": 20, "disagree": 0, "too_close_to_tell": 1}, "mean_difference": 0.00286, "mean_absolute_difference_as_percent_of_the_mean_size": 1.0, "mean_absolute_difference_in_changes_between_members_as_percent_of_their_mean_size": 13.9}}}, {"quantity": "the threshold at 0 K of dissociative attachment, with the electron on what remains, in eV", "methods_and_checks": ["A threshold is the least energy that an electron has to bring for the parts at rest, with no barrier or resonance calculated, and a negative one means that the step gives out energy. Single points in PySCF, in a triple-zeta basis with diffuse functions (quadruple zeta for CCSD(T)), on ωB97X-D3(BJ) structures, with a shared spin–orbit shift and, unless the value is vertical, zero-point energy. A member may never have been made. Each ion has the lowest form that any start reached. Other isomers weren't searched for, and may lie lower. Thresholds of attachment aren't checked against measurements."], "members": [{"member": "e⁻ + MgCl(NEt2) → Mg(NEt2)⁻ + Cl", "ωB97M-V": 3.9, "PBE0-D3(BJ)": 3.79, "r²SCAN-D4": 3.92, "B2GP-PLYP-D3(BJ)": 3.9, "CCSD(T)": 3.82}, {"member": "e⁻ + ZnCl(NEt2) → Zn(NEt2)⁻ + Cl", "ωB97M-V": 3.35, "PBE0-D3(BJ)": 3.35, "r²SCAN-D4": 3.36, "B2GP-PLYP-D3(BJ)": 3.33}, {"member": "e⁻ + InCl(NEt2) → In(NEt2)⁻ + Cl", "ωB97M-V": 2.41, "PBE0-D3(BJ)": 2.36, "r²SCAN-D4": 2.42, "B2GP-PLYP-D3(BJ)": 2.32, "CCSD(T)": 2.21}, {"member": "e⁻ + SeCl(NEt2) → Se(NEt2)⁻ + Cl", "ωB97M-V": 1.07, "PBE0-D3(BJ)": 1.19, "r²SCAN-D4": 1.17, "B2GP-PLYP-D3(BJ)": 1.05, "CCSD(T)": 0.97}, {"member": "e⁻ + TeCl(NEt2) → Te(NEt2)⁻ + Cl", "ωB97M-V": 1.08, "PBE0-D3(BJ)": 1.17, "r²SCAN-D4": 1.16, "B2GP-PLYP-D3(BJ)": 1.08, "CCSD(T)": 1.01}], "agreement": {"margin": 0.05, "all methods": {"on_each_member's_sign": {"agree": 5, "disagree": 0}, "on_each_pair's_order": {"agree": 9, "disagree": 0, "too_close_to_tell": 1}}, "PBE0-D3(BJ) against ωB97M-V": {"on_each_member's_sign": {"agree": 5, "disagree": 0}, "on_each_pair's_order": {"agree": 9, "disagree": 0, "too_close_to_tell": 1}, "mean_difference": 0.01, "mean_absolute_difference_as_percent_of_the_mean_size": 3.1, "mean_absolute_difference_in_changes_between_members_as_percent_of_their_mean_size": 7.6}, "r²SCAN-D4 against ωB97M-V": {"on_each_member's_sign": {"agree": 5, "disagree": 0}, "on_each_pair's_order": {"agree": 9, "disagree": 0, "too_close_to_tell": 1}, "mean_difference": 0.044, "mean_absolute_difference_as_percent_of_the_mean_size": 1.9, "mean_absolute_difference_in_changes_between_members_as_percent_of_their_mean_size": 3.2}, "B2GP-PLYP-D3(BJ) against ωB97M-V": {"on_each_member's_sign": {"agree": 5, "disagree": 0}, "on_each_pair's_order": {"agree": 9, "disagree": 0, "too_close_to_tell": 1}, "mean_difference": -0.026, "mean_absolute_difference_as_percent_of_the_mean_size": 1.1, "mean_absolute_difference_in_changes_between_members_as_percent_of_their_mean_size": 2.5}, "CCSD(T) against ωB97M-V": {"on_each_member's_sign": {"agree": 4, "disagree": 0}, "on_each_pair's_order": {"agree": 5, "disagree": 0, "too_close_to_tell": 1}, "mean_difference": -0.113, "mean_absolute_difference_as_percent_of_the_mean_size": 5.3, "mean_absolute_difference_in_changes_between_members_as_percent_of_their_mean_size": 4.2}}}]}